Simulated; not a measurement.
{"formula": "Hf2Ni2InSb", "space_group": "I-42d", "property": "orbital make-up of the electronic states", "method": {"name": "r²SCAN, with Löwdin's projections of the states", "program": "our DFT code", "known_error": "In our tests on 61 crystals, our DFT code and VASP agreed within 0.05 eV on a centre and 1 point on a share nine times in ten, but another choice of orbitals often changes a share by 10 to 60% of itself, and typically moves a centre by 0.1 eV, or by 0.3 for an early metal's d and 0.7 for a metal's p."}, "notes": ["Our DFT code projects the states on free atoms' orbitals, made orthogonal by Löwdin's method, and our own script averages over energy, so counts and shares are approximate.", "A shell's centre is the mean energy of the middle 80% of its filled states, over all its element's atoms, and its marks are the means around their 10% and 90% points. Its count includes its share of the bonds, so a formally empty shell has one too.", "Energies are from the valence-band top, and states are counted down to −12 eV, or −17 for Hf 5d, In 5s, In 5p, Sb 5s and Sb 5p. A shell may have gaps between its marks, so its centre is a mean and needn't be a level. Weight in a distant band can pull a mark far out, and the centre too.", "The shares of the highest filled and the lowest empty state are means over any states that are degenerate with them. Those within 0.3 eV can differ, since a flatter band nearby can outweigh that state.", "The rest of the states lies in shells that aren't named, such as most elements' outer s, or in no orbital, as between the atoms. Most metals' empty p shells aren't projected on, so their neighbours' counts and shares take in part of that weight.", "These states are calculated without spin–orbit coupling, which would split Hf 5d, In 5p and Sb 5p.", "The remaining notes are on the crystal's structure and ground state.", "In an intermetallic compound, boride, carbide or silicide of a transition metal, the gap in r²SCAN can be too wide as well as too narrow."], "values": {"filled_shells": {"Hf 5d": {"electrons_per_atom": 3.1, "centre_eV": -2.19, "lower_mark_eV": -5.9, "upper_mark_eV": -0.4}, "Ni 3d": {"electrons_per_atom": 8.8, "centre_eV": -2.17, "lower_mark_eV": -3.2, "upper_mark_eV": -1.3}, "In 5s": {"electrons_per_atom": 1.2, "centre_eV": -6.03, "lower_mark_eV": -7.3, "upper_mark_eV": -3.0}, "In 5p": {"electrons_per_atom": 2.6, "centre_eV": -2.13, "lower_mark_eV": -5.3, "upper_mark_eV": -0.4}, "Sb 5s": {"electrons_per_atom": 1.5, "centre_eV": -10.32, "lower_mark_eV": -11.0, "upper_mark_eV": -6.5}, "Sb 5p": {"electrons_per_atom": 3.7, "centre_eV": -3.73, "lower_mark_eV": -5.6, "upper_mark_eV": -1.0}}, "shares_within_0.3_eV_of_the_valence_band_top_percent": {"Hf 5d": 67, "In 5p": 17, "Ni 3d": 7, "Sb 5p": 2, "the rest": 7}, "shares_within_0.3_eV_of_the_conduction_band_bottom_percent": {"Hf 5d": 45, "Ni 3d": 35, "In 5p": 10, "Sb 5p": 6, "the rest": 3}, "shares_of_the_highest_filled_state_percent": {"Hf 5d": 85, "In 5p": 4, "Ni 3d": 2, "Sb 5p": 2, "the rest": 7}, "shares_of_the_lowest_empty_state_percent": {"Hf 5d": 42, "Ni 3d": 41, "In 5p": 10, "Sb 5p": 5, "the rest": 2}}, "structure": {"cell": {"a": 6.07, "c": 12.166}, "sites": [["Hf", "8c", 0, 0, 0.2454], ["Ni", "8d", 0.2603, 0.25, 0.125], ["In", "4a", 0, 0, 0], ["Sb", "4b", 0, 0, 0.5]], "relaxed_in": "r²SCAN", "starting_structure": "a calculated one from the Open Quantum Materials Database"}, "ground_state": {"method": "r²SCAN", "program": "our DFT code", "energy_above_hull_meV_per_atom": 0, "magnetic_order": "none"}, "run_times": {"this_property": ["Our DFT code, r²SCAN single point with density of states (12 atoms, 6×6×6 k-mesh, 10×10×10 k-mesh for the density of states): 43 s on 16 vCPUs (AMD EPYC)."]}}